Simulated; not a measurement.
{"material": "amorphous B₇₈Si₁₃H₉ at 1.985 g/cm³", "nominal_atomic_percent": {"B": 78.0, "H": 9.0, "Si": 13.0}, "how_its_cells_were_made": "Learned potentials (NEPs) cooled 6 melts of about 107 atoms (starting temperature 2000 to 2300 K) at 4.5 to 20 K/ps, at the stated density. Of several coolings of each, the amorphous one of lowest energy was annealed by the learned potential PET-MAD. The amorphous ones were 6 from NEP89. VASP, in r²SCAN+rVV10 without spin, then relaxed each glass's atoms at 0 K. Springs hindered gas molecules from forming while it was hot. The density is an input. So fast a quench leaves far more dangling bonds than a real film has, and the composition may really crystallise or unmix.", "cell": "Number 6 of 6. One cell's values scatter about the glass's.", "atoms_in_the_cell": {"B": 84, "H": 10, "Si": 14}, "structure": {"method": "A learned potential's quench, last relaxed in r²SCAN+rVV10 by our DFT code.", "cubic_cell_side_angstrom": 10.313, "positions_angstrom": {"B": [[4.36, 2.83, 3.04], [8.75, 4.26, 2.8], [4.2, 6.07, 7.75], [9.85, 7.07, 0.68], [9.32, 3.99, 4.42], [5.21, 0.22, 4.41], [6.44, 4.83, 6.63], [9.37, 5.11, 5.71], [2.37, 6.83, 0.5], [8.51, 0.82, 3.72], [6.6, 9.22, 2.01], [6.37, 9.46, 8.55], [9.15, 2.77, 1.87], [7.69, 3.52, 4.21], [2.49, 8.73, 0.33], [9.39, 8.78, 0.64], [2.58, 0.27, 2.92], [5.07, 8.58, 1.45], [5.65, 0.67, 8.87], [1.31, 9.2, 9.18], [4.88, 1.49, 5.63], [5.35, 8.12, 9.87], [3.85, 0.01, 5.55], [7.02, 0.39, 1.16], [5.49, 1.9, 4.04], [8.74, 2.22, 4.85], [9.88, 6.79, 6.27], [9.21, 7.14, 8.05], [10.23, 9.94, 9.87], [3.76, 9.74, 3.91], [7.19, 2.01, 3.76], [4.96, 4.92, 8.89], [10.27, 7.89, 9.33], [4.62, 9.55, 8.86], [6.1, 6.49, 7.29], [5.12, 5.96, 6.01], [8.22, 4.51, 6.9], [4.31, 3.07, 4.86], [1.42, 0.01, 0.27], [10.17, 1.77, 3.7], [1.76, 9.54, 1.82], [3.01, 7.25, 8.0], [8.41, 6.33, 1.04], [7.78, 9.12, 0.74], [8.26, 5.61, 8.34], [2.19, 7.8, 1.98], [4.33, 0.6, 9.99], [6.07, 5.6, 2.87], [7.45, 3.19, 2.46], [0.87, 6.34, 10.1], [9.53, 1.08, 2.26], [1.03, 6.45, 1.53], [0.04, 10.19, 1.31], [5.6, 7.63, 5.97], [7.16, 3.57, 7.9], [5.53, 4.0, 2.47], [5.52, 6.6, 9.0], [2.27, 0.04, 4.64], [7.1, 8.4, 9.61], [5.88, 1.21, 0.19], [7.27, 0.16, 9.72], [7.83, 1.48, 2.18], [9.71, 5.39, 7.43], [3.93, 4.24, 7.83], [7.49, 4.08, 9.54], [4.41, 0.84, 2.78], [4.7, 4.3, 6.06], [7.91, 5.76, 2.57], [7.66, 4.87, 5.23], [2.77, 3.09, 3.79], [6.76, 6.2, 1.24], [6.9, 7.77, 4.86], [6.04, 4.97, 10.21], [7.51, 5.78, 9.92], [7.38, 7.02, 8.6], [5.5, 3.73, 7.56], [1.88, 7.59, 9.28], [1.64, 1.6, 3.74], [2.92, 1.93, 2.4], [6.57, 7.9, 0.92], [7.13, 6.14, 4.16], [5.14, 0.12, 1.39], [4.1, 9.2, 0.19], [5.44, 6.75, 4.34]], "H": [[9.02, 7.68, 6.8], [2.21, 4.14, 3.8], [3.35, 6.14, 0.47], [0.65, 7.28, 6.14], [1.67, 9.7, 8.15], [0.95, 5.48, 2.21], [1.39, 9.66, 5.06], [2.02, 2.22, 6.78], [6.75, 9.33, 7.42], [2.79, 8.05, 6.99]], "Si": [[6.29, 3.09, 0.69], [9.0, 1.02, 9.04], [0.13, 8.19, 2.38], [3.99, 7.89, 3.04], [4.26, 8.92, 6.9], [5.99, 1.77, 7.3], [8.37, 2.05, 6.9], [0.49, 4.64, 9.03], [2.49, 3.44, 8.96], [2.68, 1.64, 0.26], [9.28, 3.14, 10.14], [8.86, 7.2, 4.28], [2.76, 1.84, 5.55], [7.04, 9.63, 3.98]]}}, "density": {"method": "It's an input.", "g_per_cm3": 1.98}, "pressure": {"method": "The static pressure at that density, in r²SCAN+rVV10 by our DFT code.", "known_error": "It was within 1.5 GPa of VASP's in 19 films. It depends on the quench, and isn't a prediction of a deposited film's stress.", "gpa": -5.4}, "thermal_conductivity": {"method": "Calculated by the harmonic theory of Allen and Feldman, in r²SCAN+rVV10 without spin, by our plane-wave PAW DFT code. That relaxed the cell's atoms again at its volume, to 0.003 eV/Å, and found its force constants by perturbation theory, at 500 eV and the k-point (¼, ¼, ¼). They were interpolated to 4×4×4 wavevectors. The long-ranged forces of the Born charges are left out in this cell, where the filled and empty levels at that k-point, which may be a defect's, lie within 0.5 eV, and the levels there are smeared by 0.05 eV. A mode's diffusivity sums its couplings to the others by the heat flux, and we gave that sum's delta function a Gaussian's standard deviation of 1.8 meV, which is four spacings of the lower half of the modes. The modes have Bose–Einstein statistics, and the structure is frozen at every temperature. Anharmonicity, the long free paths of sound waves, any electrons' heat and a film's interfaces are left out.", "known_error": "It failed its check, and can read far too low. For 17 films of silicon nitride, silicon and carbon at room temperature, it gave a median 0.7 of the measured value, and 0.4 to 1.0 for eight in ten. It told them apart no better than one constant does. Hydrogenated silicon came out at a third of the measured value, and a bulk diamond-like carbon at under a tenth. Three carbon films read 0.8 to 1.5 at room temperature, and 0.4 to 0.9 at 100 K.", "cautions": ["Some of these results are doubtful; see the notes after them."], "at_300_k_w_per_m_k": 0.893, "along_x_y_and_z_at_300_k_w_per_m_k": [0.828, 0.902, 0.947], "by_temperature_w_per_m_k": {"100 K": 0.36, "150 K": 0.556, "200 K": 0.705, "250 K": 0.814, "300 K": 0.893, "400 K": 0.993, "500 K": 1.05, "600 K": 1.09}, "notes_on_the_results": {"cautions": ["In this cell, halving or doubling the Gaussian changes the value at 100 K by 22%."]}}, "run_times": ["r²SCAN+rVV10 relaxation, perturbation theory and Allen–Feldman sums in our DFT code (108 atoms): 357 s on 16 vCPUs (AMD EPYC)."]}